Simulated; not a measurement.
{"formula": "YPd4Sn3", "space_group": "Pm", "property": "Bader charges", "method": {"name": "r²SCAN, with Bader's analysis of the density", "program": "our DFT code", "known_error": "In our tests on over 100 crystals, our DFT code's and VASP's mean charges of an element differed by 0.01 e in the median, and by about 0.3 e at most, in perchlorates, where our DFT code's match a calculation with all the electrons."}, "notes": ["Sites are numbered by element in the order of the structure's list, and are given only where an element's atoms differ by 0.05 e or more.", "A Bader charge is not an oxidation state: in a salt it's usually smaller, and in an alloy it also counts how the atoms share the space.", "Our own script averages the atoms' charges, and gives any maximum of the density on a bond between two like atoms of a non-metal or metalloid to those atoms.", "Electrons between the atoms, as in an electride, count as an atom's unless the density has a maximum there.", "The values leave out spin–orbit coupling."], "structure": {"cell": {"a": 5.553, "b": 4.437, "c": 6.31, "beta": 93.31}, "sites": [["Y", "1a", 0, 0, 0], ["Pd", "1a", 0.3507, 0, 0.6459], ["Pd", "1a", 0.4882, 0, 0.1637], ["Pd", "1b", 0.0143, 0.5, 0.6941], ["Pd", "1b", 0.8018, 0.5, 0.2454], ["Sn", "1a", 0.8145, 0, 0.5062], ["Sn", "1b", 0.2878, 0.5, 0.3434], ["Sn", "1b", 0.5319, 0.5, 0.8638]], "relaxed_in": "r²SCAN", "starting_structure": "a calculated one from the Open Quantum Materials Database"}, "values": {"mean_charges_e": {"Y": 1.76, "Pd": -0.74, "Sn": 0.41}, "charges_of_unlike_sites_e": {"Pd1": -0.61, "Pd2": -0.76, "Pd3": -0.79, "Pd4": -0.8, "Sn1": 0.43, "Sn2": 0.41, "Sn3": 0.37}, "mean_basin_volumes_Å3": {"Y": 14.9, "Pd": 19.9, "Sn": 20.3}}, "ground_state": {"method": "r²SCAN", "program": "our DFT code", "energy_above_hull_meV_per_atom": 66, "magnetic_order": "none"}, "run_times": {"this_property": ["Our DFT code, r²SCAN single point with Bader charges (8 atoms, 576 k-points): 25 s on 16 vCPUs (AMD EPYC)."]}}